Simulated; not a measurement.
{"film": "amorphous In–W oxide (In:W = 5:1)", "defect": "an oxygen vacancy", "series": "Oxygen vacancies in amorphous In–W oxide (In:W = 5:1), from site to site", "method": "Plane-wave PAW DFT in our DFT code, at the one k-point (¼, ¼, ¼) and at the film's own fixed lattice. r²SCAN found the structures, with the middle of a smooth cutoff at 330 eV in the searches and then at 540 eV. HSE06, DD-PBE0 and HISS are single points at those structures, at 510 eV. DD-PBE0 has 1/ε∞ = 0.258 of exact exchange, by the film's calculated ε∞, and HISS is a double range-separated hybrid. An even number of electrons was relaxed without spin, and then tested for a lower magnetic state in r²SCAN, but in the hybrids' single points only at saddles with a narrow gap, and where W has about a fifth or more of r²SCAN's highest filled level. \"HSE06, relaxed\" is no single point, but has each structure converged again in HSE06. At each charge DFT relaxed starting structures about the site, and for a full shell that stayed there a learned potential proposed more. The lowest form at the site was taken, which needn't be the lowest in the cell. Where hops were searched, it then settled, step by step, into any lower minimum that it reaches with its electrons kept, either over less than 0.2 eV or, if that minimum is no hop away, by a way no higher than its lowest hop. Values are for the settled form unless they say otherwise. No search was made for single electrons on one or two W ions, which r²SCAN may not hold. A vacancy lies at that O site of the perfect film which is left over when all O are matched to those by the least movement, so it can move while trapped electrons stay on some of the same metals. An ionised one often settles at another site, and its main level then includes that move. Annealing, which wasn't done, would let an ionised one find lower sites and the glass close up further about it, and so raise its levels. Where no other start held two electrons, some moved metals or an O by 1 to 3 Å to make room for them, and how fast such a form arises is unknown. A formation energy has the Fermi level at the conduction edge, counts O from ½O₂ and H from ½H₂ at rest, and has Kumagai and Oba's correction for a charge's images. A level (q/q′) is the Fermi level at which those charges tie. Levels are counted from the same method's conduction edge in the perfect cell, with its atoms at rest, so a negative one is in the gap and a positive one in the band. That edge is at Γ, from a 2×2×2 mesh. Electrons that spread over more than a quarter of the atoms are the band's, and give no value. Atoms' shares and charges, lengths and harmonic wavenumbers are r²SCAN's. A free energy adds the ideal gas and three modes for each atom that comes or goes, and no other change in the film's vibrations or edges. To see whether the glass itself had relaxed, each full shell's form was undone, with any missing O put back in the best of up to 25 holes. A form one hop away wasn't, and may include such a gain. It's the end of one of the lowest few hops, and others may end lower. A metal counts as bonded to O and to H within 2.65 and 2.45 Å for In and 2.55 and 2.25 Å for W. A bond to O is broken or made if it passes that by 0.15 Å on both sides. Coordinates are in Å from the O, the vacant site, the H or the middle of two H.", "film's_making": "The film is modelled by 6 cubic and periodic cells of 165 atoms, with no surface and no hydrogen of their own. They're fully oxidised (In at +3, W at +6), so no cation dopes them, and they have no carriers. A learned potential cooled each from a melt, at 30 K/ps from 1,900 to 700 K, at no pressure. Its cations began mixed at random, and cells so small can't show whether they would separate. r²SCAN relaxed the cells to zero pressure, though a cube keeps a shear stress, mostly of 1 to 2 GPa, and aged them: it put a vacancy (neutral, and +2) or a proton at each O, or a hydride beside each metal atom, relaxed, undid that and relaxed again, and kept forms that were over 0.04 eV lower with no O–O or metal–metal bond. A wider search can still find lower ones. A sputtered or ALD film isn't made so, and its structure may differ.", "known_errors": "A random sample of defects was repeated, across some tens of amorphous oxides of In or Sn with various other cations. At the same structures, 34 r²SCAN levels differed in VASP by 0.03 eV, and 70 formation energies by 0.05 (root mean squares; 2 and 4% of the gap). From each method's conduction edge, 136 levels lay on average 0.53 eV higher in r²SCAN than in the RPA with G₀W₀'s edge, and 0.38 higher in HSE06 (20 and 14% of G₀W₀'s gap). DD-PBE0's and HISS's differed from the RPA's by 2 and 4% of it (root mean squares), though their gaps are 19 and 23% wider. None of those was a one-electron level, or that of a hydroxyl's own search. The following tests are of the same methods in amorphous In–Ga–Zn oxides, and not in this film. At 34 sites r²SCAN's search was repeated with twice the effort and another seed. Of their 60 forms, 49 kept their energy within 0.05 eV. Seven came out lower, by up to 0.4 eV (about 30% of r²SCAN's gap), and four higher, by up to 0.75. Forms in five compositions were relaxed again in cells eight times as large, in r²SCAN at the lower cutoff and with no new search. Some bare vacancies then gave their electrons to the band, and fell by 0.4 to 1.5 eV (30% of r²SCAN's gap or more), so the small cell can hold forms that a film wouldn't. They were all three neutral ones whose filled level lay within 0.3 eV of the conduction edge, three of 13 from there to 0.7, and seven of nine at +1 within 0.6, but none of 13 deeper forms. With electrons kept at the defect, 39 levels moved by 0.05 eV (root mean square; 4% of that gap), and 81 formation energies by 0.06, but 20 others, in which more than five atoms move over 0.5 Å, by 0.18 (15%). Where the ionised vacancy barely stays at its site, how far it settles depends on the search. ", "lab_check": "Nothing that this method gives for defects in this film has been checked against measurements. Against six measured amorphous oxides with Sn or Mg, HSE06's gaps were on average 31% too narrow, and HISS's and DD-PBE0's 12 and 15% off (root mean squares). What follows is of the same method in oxides of In, Ga and Zn alone. We found no measured thermodynamic level or formation energy of this defect in an amorphous film, so those and their trends with composition are unchecked. In crystalline ZnO, each method makes the vacancy deep, with no stable +1 charge, as is observed. Its filled level's depth there was 32% (1.0 eV) less than its absorption peak's energy in HSE06, which misses our bar of 0.8 eV, and 9 to 11% less in DD-PBE0 and HISS. With no bar set, 53 neutral vacancies' filled levels in amorphous InGaZnO₄ were compared with the mean optical depths of states in two sorts of transistor, which were put down to vacancies only by comparison with DFT. On average HSE06's were 17 and 31% too shallow, DD-PBE0's 36 and 13% too deep, and HISS's within 15%. HSE06's gap of amorphous InGaZnO₄ is 21% under measured ones, and DD-PBE0's and HISS's are 8 to 9% over.", "cell": {"atoms": "In50 W10 O105", "side_Å": 13.17, "film's_density_g/cm³": 6.73}, "site": "cell 6, site 94 (In3W), an O that was chosen at random, apart from its cell's others", "that_O_in_the_perfect_film": {"its_metals_(and_how_many_O_each_has)": "In at 2.17 Å (6 O), In at 2.17 Å (6 O), W at 2.22 Å (5 O), In at 2.23 Å (6 O)", "Bader_charge_e": -1.29, "electron's_potential_energy_over_the_mean_at_O_eV": -0.0, "atoms_within_3.5_Å_xyz": "O 0.00 0.00 0.00; In -1.19 -1.12 -1.43; In -0.41 1.80 1.15; W 1.20 -1.05 1.55; In 1.56 0.71 -1.43; O 1.71 -1.85 0.01; O 0.92 0.65 2.33; O 0.87 2.58 -0.39; O 2.83 0.60 0.42; O -0.11 -2.04 2.17; O 0.47 -0.89 -2.83; O -1.93 0.80 -2.19; O -0.84 -3.12 -0.86; In -0.86 2.74 -1.77; O -3.15 -1.26 -0.46"}, "cell's_gap_eV": {"r²SCAN": 1.83, "HSE06": 2.83, "DD-PBE0": 3.62, "HISS": 3.72, "HSE06, relaxed": 2.87}, "calculated_static_permittivity_in_the_correction": 15.1, "charges": [{"charge": "+2", "starting_structures": "24, of which 24 went to another place or bonding", "has_settled_at_another_O_site": {"its_metals_(and_how_many_O_each_has)": "In at 2.15 Å (6 O), In at 2.20 Å (6 O), In at 2.21 Å (6 O), In at 2.24 Å (6 O)", "Bader_charge_e": -1.28, "electron's_potential_energy_over_the_mean_at_O_eV": 0.44}, "from_the_chosen_site_Å": 2.75, "film's_change": {"furthest_move": "O by 2.61 Å", "move_over_0.5_Å": "6 O and 2 In", "bonds_broken": "5 In–O", "bonds_made": "5 In–O and 2 W–O"}, "atoms_within_3.5_Å_xyz": "In -1.40 -0.88 1.57; O -0.52 2.42 0.05; O -0.36 -0.79 -2.37; O -0.83 -2.45 0.28; In 0.78 -2.21 -1.22; O 2.66 0.54 0.01; O -2.69 0.25 0.44; In -2.17 -0.04 -1.69; In 1.58 2.21 0.43; O 1.87 -1.99 0.71; O -0.89 0.77 2.91; O 0.05 -1.92 2.67; O 1.26 2.70 -1.75", "formation_energy_eV": {"r²SCAN": 2.96, "HSE06": 2.9, "DD-PBE0": 3.62, "HISS": 3.64, "HSE06, relaxed": 2.96}, "of_which_the_images'_correction_in_r²SCAN_eV": 0.31, "a_lower_form_one_hop_away": {"hop": "the vacancy moves", "barrier_in_r²SCAN_eV": 1.1, "formation_energy_eV": {"r²SCAN": 2.45, "HSE06": 2.42, "DD-PBE0": 3.14, "HISS": 3.25, "HSE06, relaxed": 2.48}}}, {"charge": "+1", "starting_structures": "2, of which 2 gave electrons to the conduction band", "no_form": "r²SCAN found none here, and the hybrids weren't tried."}, {"charge": "0", "starting_structures": "35, of which 10 gave electrons to the conduction band", "trapped_electrons": {"of_the_highest_filled_level": "In with 5 O has 19% (and gains 0.57 e), In with 5 O has 13% (and gains 0.37 e), In with 5 O has 5% (and gains 0.16 e)", "closest_of_those_metals": "In–In at 3.30 Å, against 3.30 in the perfect film"}, "film's_change": {"furthest_move": "O by 0.51 Å", "move_over_0.5_Å": "1 O"}, "atoms_within_3.5_Å_xyz": "In -0.50 1.52 0.99; In -1.21 -0.97 -1.34; O 1.26 -1.65 0.13; In 1.59 0.76 -1.52; O 0.97 0.44 2.30; W 1.25 -1.30 1.88; O 0.88 2.51 -0.40; O 0.48 -0.80 -2.78; O 2.88 0.61 0.31; O -1.98 0.89 -2.25; O -0.95 -3.02 -0.78; In -0.86 2.78 -1.75; O -0.07 -2.19 2.61; O -2.03 1.29 2.53", "trapped_electrons'_Kohn–Sham_level_eV": {"r²SCAN": -0.5, "HSE06": -0.9, "DD-PBE0": -1.6, "HISS": -1.24, "HSE06, relaxed": -1.01}, "formation_energy_eV": {"r²SCAN": 4.27, "HSE06": 4.16, "DD-PBE0": 4.21, "HISS": 4.86, "HSE06, relaxed": 4.14}}], "level_(+2/0)_from_the_conduction_edge_eV": {"r²SCAN": 0.66, "HSE06": 0.63, "DD-PBE0": 0.3, "HISS": 0.61, "HSE06, relaxed": 0.59}, "that_level_with_the_lower_forms_one_hop_away_eV": {"r²SCAN": 0.91, "HSE06": 0.87, "DD-PBE0": 0.54, "HISS": 0.81, "HSE06, relaxed": 0.83}, "stable_charge_at_the_conduction_edge,_before_any_hop": {"r²SCAN": "+2", "HSE06": "+2", "DD-PBE0": "+2", "HISS": "+2", "HSE06, relaxed": "+2"}, "those_methods_agree_on_it": true, "notes": ["At charge +2, the film doesn't go back once the defect is undone, but in r²SCAN stays 0.22 eV over where it began.", "At charge 0, r²SCAN's search found a way under 0.2 eV high on which it gives electrons to the conduction band."], "note_on_the_runs": "A run of rough relaxations has up to four, with the time of all and the steps of the longest.", "run_times": ["rough r²SCAN relaxations of a search, in our DFT code, 28 runs (164 to 165 atoms): 100 to 1,707 s each on 4 vCPUs (AMD EPYC, Intel Xeon).", "relaxations with a learned potential, and not DFT (164 atoms): 10 s on one shared H100.", "r²SCAN relaxation and single point, in our DFT code, 4 runs (164 to 165 atoms): 395 to 755 s each on 8 vCPUs (AMD EPYC, Intel Xeon).", "single points in HSE06, DD-PBE0, HISS, with the search for lower states, in our DFT code, 3 runs (164 to 165 atoms): 44 to 60 s each on one H100.", "HSE06 relaxation and single point, in our DFT code, 3 runs (164 to 165 atoms): 26 to 30 s each on one H100.", "the molecule O₂ in each method, in our DFT code (2 atoms): 322 s on 8 vCPUs (Intel Xeon).", "r²SCAN force constants by finite differences, in our DFT code (165 atoms): 293 s on 8 vCPUs (AMD EPYC).", "single points in r²SCAN, HSE06, DD-PBE0, HISS, with the search for lower states, in our DFT code (165 atoms): 149 s on one H100.", "single points in HSE06, with the search for lower states, in our DFT code (165 atoms): 46 s on one H100."]}